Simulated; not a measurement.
{"formula": "LaRuSi3", "space_group": "I4mm", "property": "plasma frequency and Fermi velocity", "method": {"name": "r²SCAN", "program": "The DFT code and BoltzTraP2 26.3.1", "known_error": "In our tests on 28 metals, its plasma frequencies missed the measured ones by 13% in the median and were mostly too high, most of all in the magnets Fe and FeSn, at 1.7 and 2.6 times the measured."}, "notes": ["BoltzTraP2 interpolated the bands from 210 irreducible k-points. The sums over the Fermi surface are at 300 K, without spin–orbit coupling. The plasma frequency is Drude's, unscreened. All electrons are taken to have one mean free path λ, which isn't calculated. Correlations that make electrons heavier are left out."], "structure": {"cell": {"a": 4.261, "c": 9.977}, "sites": [["La", "2a", 0, 0, 0], ["Ru", "2a", 0, 0, 0.3432], ["Si", "2a", 0, 0, 0.5804], ["Si", "4b", 0, 0.5, 0.2383]], "relaxed_in": "r²SCAN", "starting_structure": "a calculated one from the Materials Project"}, "values": {"plasma_frequency_eV": 4.29, "rms_fermi_velocity_1e5_m_per_s": 5.84, "resistivity_times_mean_free_path_1e-16_ohm_m2": 16.9, "lowest_plasma_frequency_eV": 3.85, "highest_plasma_frequency_eV": 5.05, "resistivity_times_mean_free_path_along_best_axis_1e-16_ohm_m2": 12.4, "resistivity_times_mean_free_path_along_worst_axis_1e-16_ohm_m2": 20.8}, "ground_state": {"method": "r²SCAN", "program": "dft", "energy_above_hull_meV_per_atom": 4, "magnetic_order": "none"}, "notes_on_the_results": {"notes": ["The plasma frequency is 3.85 eV in the ab plane and 5.05 along c, with a root mean square of 4.29.", "The resistivity times λ is 20.8 × 10⁻¹⁶ Ω m² in the ab plane and 12.4 along c, with a harmonic mean of 16.9."]}, "run_times": {"this_property": ["r²SCAN single point with band energies, 3 runs (5 atoms, 512 k-points): from 6 s (bands at 89 k-points) to 20 s (bands at 320 k-points) on 4 vCPUs (AMD EPYC), summing to 35 s.", "BoltzTraP2, band interpolation and Boltzmann transport, 2 runs (5 atoms, 4 bands): 6 s (89 irreducible k-points) and 7 s (210 irreducible k-points) on 4 vCPUs (AMD EPYC).", "Together these used 3.2 vCPU-minutes."]}}